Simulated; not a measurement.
{"formula": "NaAgGeF6", "space_group": "P-31c", "property": "band gap", "method": {"name": "HSE06, without phonons or spin–orbit coupling, but for the values that name the coupling", "program": "dft"}, "values": {"band_gap_eV": 4.59, "gap_type": "direct", "valence_top_at": "Γ", "conduction_bottom_at": "Γ", "least_direct_gap_eV": 4.59, "band_gap_with_spin_orbit_eV": 4.5}, "structure": {"cell": {"a": 5.574, "c": 9.364}, "sites": [["Na", "2c", "1/3", "2/3", 0.25], ["Ag", "2b", 0, 0, 0], ["Ge", "2d", "2/3", "1/3", 0.25], ["F", "12i", 0.0633, 0.4027, 0.6407]], "relaxed_in": "r²SCAN", "starting_structure": "a calculated one from the Alexandria database"}, "ground_state": {"method": "r²SCAN", "program": "dft", "energy_above_hull_meV_per_atom": 17, "band_gap_eV": 3.02, "magnetic_order": "none"}, "notes_on_the_results": {"notes": ["The gap with spin–orbit coupling is HSE06's, less the 0.09 eV that the coupling takes from the gap in r²SCAN on this structure."], "on_the_method": {"known_error": "In our tests on ten ionic halides to which it gave 4 to 6 eV, HSE06 was 1.1 to 2.6 eV narrower than the measured band gap."}}, "run_times": {"this_property": ["HSE06 single point with band energies (18 atoms, 32 k-points, bands at 2 k-points): 23 s on 16 vCPUs (AMD EPYC).", "r²SCAN+SOC single point with band energies (18 atoms, 48 k-points, with a search for the band edges over many further k-points): 6 s on 16 vCPUs (AMD EPYC).", "Together these used 7.7 vCPU-minutes.", "Of these, the runs added for a study of the band edges with spin–orbit coupling (methods run: r²SCAN+SOC) used 96 vCPU-seconds.", "A calculation may also rest on runs that weren't added for it."]}}